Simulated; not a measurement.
{"formula": "K2SO4", "space_group": "Pnma", "property": "the elastic constants, and the bulk, shear and Young's moduli", "method": {"name": "small strains, starting from the crystal as relaxed in LDA", "program": "our DFT code", "run_in": "LDA", "as_run": ["Our DFT code strained the relaxed crystal, in LDA."], "in_general": "The cell is strained slightly along each independent direction, its atoms are relaxed, and the elastic constants are read from the stresses, in the ground state's own method and magnetic order. The moduli are Hill's means for a dense polycrystal at 0 K. They say how a perfect crystal gives at first, and nothing of when it yields or breaks. Our DFT code, VASP or ABINIT gives the forces and stresses, and our own scripts fit the constants to them. Outside our DFT code they also relax the atoms, and they correct VASP's stress for its cutoff."}, "notes": ["Our DFT code strained the relaxed crystal, in LDA."], "structure": {"cell": {"a": 7.254, "b": 5.588, "c": 9.778}, "sites": [["K", "4c", 0.0122, 0.25, 0.2012], ["K", "4c", 0.3312, 0.25, 0.9105], ["S", "4c", 0.2676, 0.25, 0.5796], ["O", "4c", 0.1998, 0.25, 0.4362], ["O", "4c", 0.4709, 0.25, 0.5832], ["O", "8d", 0.1961, 0.0335, 0.6494]], "relaxed_in": "LDA", "starting_structure": "a measured one from the Crystallography Open Database"}, "values": {"bulk_modulus_in_GPa": 42, "shear_modulus_in_GPa": 21, "Young's_modulus_in_GPa": 54}, "notes_on_the_results": {"notes": ["Elastic constants in GPa (atoms relaxed under strains of about 1%, x along a and y in the plane of a and b): C₁₁ = 79.9, C₁₂ = 29.2, C₁₃ = 27.2, C₂₂ = 64.5, C₂₃ = 24.4, C₃₃ = 72.5, C₄₄ = 13.5, C₅₅ = 24.7, C₆₆ = 23.2.", "A polycrystal, by Hill's mean: bulk modulus 41.9 GPa, shear modulus 20.8 GPa, Young's modulus 53.6 GPa, Poisson's ratio 0.29."]}, "run_times": {"this_calculation": ["Our DFT code, LDA relaxation in a fixed cell for the elastic constants, 7 runs (28 atoms, 48 k-points): from 16 s (4 steps) to 24 s (6 steps) on 16 vCPUs, summing to 2.2 min."]}}